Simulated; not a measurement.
{"formula": "KTlAgF6", "space_group": "C2", "property": "magnetic ground state among collinear orders", "method": {"name": "r²SCAN", "program": "dft", "known_error": "On insulators without a U in our tests, it told rightly whether a magnet has a net moment or is an antiferromagnet in 124 of 135, missed measured ordered moments by 0.4 μB on average, and gave an order to 9 of 22 that really have none. Its competing phases and elements may have used any of our builds. Put on one zero, their energies agreed within 0.13 meV per atom in nine of ten, but about one magnetic run in fifty ended in another state."}, "notes": ["The moments are spins alone, and a site's is that within a sphere whose radius is about 0.4 of its atom's shortest bond.", "A label such as F1 counts that element's sites, in the structure's order.", "The values with spin–orbit coupling rest on a further run, with no atom moved and the spins started along c. All the others leave it out."], "caution": "Some of these results are doubtful; see the notes after them.", "values": {"magnetic_order": "ferromagnetic", "kind_of_order_is_decided_in_this_method": false, "net_moment_μB_per_formula_unit": 1.0, "magnetisation_T": 0.071, "site_moments_μB": {"Ag": 0.59, "F1": 0.1, "F3": 0.1}, "with_spin_orbit": {"sizes_of_spin_moments_μB": {"Ag": 0.58}, "net_spin_moment_μB_per_formula_unit": 0.99}, "without_it_on_the_same_k_points": {"sizes_of_spin_moments_μB": {"Ag": 0.59}, "net_spin_moment_μB_per_formula_unit": 1.0}, "list_of_orders": [{"order": "spins opposed in all of the Ag–Ag pairs at 5.47 Å and none at 5.80 Å", "energy_meV_per_magnetic_atom": 0.0}, {"order": "parallel spins", "energy_meV_per_magnetic_atom": 0}, {"order": "spins opposed in none of the Ag–Ag pairs at 5.47 Å and half at 5.80 Å", "energy_meV_per_magnetic_atom": 0.2}, {"order": "spins opposed in all of the Ag–Ag pairs at 5.47 Å and half at 5.80 Å", "energy_meV_per_magnetic_atom": 0.2}]}, "structure": {"cell": {"a": 6.135, "b": 9.838, "c": 5.471, "beta": 92.37}, "sites": [["K", "2a", 0, 0, 0], ["Tl", "2b", 0, 0.6658, 0.5], ["Ag", "2b", 0, 0.3241, 0.5], ["F", "4c", 0.1427, 0.4889, 0.6977], ["F", "4c", 0.1641, 0.8015, 0.7425], ["F", "4c", 0.1852, 0.1737, 0.6917]], "relaxed_in": "r²SCAN", "starting_structure": "a calculated one from the Alexandria database"}, "ground_state": {"method": "r²SCAN", "program": "dft", "energy_above_hull_meV_per_atom": 62}, "notes_on_the_results": {"notes": ["By their coarse meshes of k-points, the list's energies can be several meV off.", "The lowest orders that were compared lie within 1 meV per magnetic atom of each other, so in this method the crystal would order only below about 10 K, if at all, unless other pairs of spins couple more strongly.", "The magnetic order is undecided, since the lowest states are too close to rank with confidence. One of them has opposed spins and no net moment, and the values are for another.", "This is the lowest state found from seven collinear starts. The list's distances and energies, per Ag, are from rougher runs with fewer k-points, on the structure relaxed from parallel spins. With the full k-points, and relaxed only where that promised a gain, the best other state lies within 0.1 meV per Ag of it. The gap depends on the order: in r²SCAN and on the same k-points, another state, with opposed spins and no net moment, has a gap that is 0.05 eV wider. The list leaves out further states, from +0.2 up.", "Without a U, the gap in r²SCAN of a compound with moments on an open d shell can be several times too narrow."]}}